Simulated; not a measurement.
{"formula": "MnIn4SnS8", "space_group": "R3m", "property": "magnetic moments under pressure", "method": {"name": "r²SCAN, from cells of slightly less and more volume with the shape and atoms relaxed, at 0 K", "program": "dft", "known_error": "In our tests of r²SCAN on three strongly magnetic metals, the net moment's fall with pressure was within 12% of the measured one in two of them, but three times too small in YFe₂, and in 29 crystals whose d ln m/d ln V was 1 or more, another meta-GGA found no magnetic order in half, and typically differed by a factor of two in the rest."}, "notes": ["The values leave out spin–orbit coupling.", "The remaining notes are on the crystal's structure and ground state.", "Without a U, r²SCAN can turn an insulating sulfide or selenide with moments into a metal, as r²SCAN did GaV₄S₈ in our tests, though most such metals had no gap in HSE06 either.", "r²SCAN can give a metal moments that are too large, or that the real one lacks, and can choose the wrong order."], "caution": "The crystal's structure or ground state is in some doubt; see the notes after the results.", "structure": {"cell": {"a": 7.693, "c": 18.889}, "sites": [["Mn", "3a", 0, 0, 0], ["In", "3a", 0, 0, 0.3669], ["In", "9b", 0.1572, 0.8428, 0.8292], ["Sn", "3a", 0, 0, 0.5362], ["S", "3a", 0, 0, 0.2329], ["S", "3a", 0, 0, 0.7519], ["S", "9b", 0.1537, 0.8463, 0.0807], ["S", "9b", 0.1816, 0.8184, 0.5836]], "relaxed_in": "r²SCAN", "starting_structure": "a calculated one from the Alexandria database"}, "values": {"log_moment_slope_with_log_volume": 0.03, "hydrostatic_bulk_modulus_GPa": 60.1}, "ground_state": {"method": "r²SCAN", "program": "dft", "energy_above_hull_meV_per_atom": 64, "magnetic_order": "ferromagnetic", "kind_of_order_is_decided_in_this_method": false}, "notes_on_the_results": {"notes": ["With 2% less and more volume (steps of 0.02 in ln V), and the shape and atoms relaxed, in the same magnetic order, the pressure changes by +1.25 and −1.15 GPa, which is a bulk modulus of 60.1 GPa. Each 1% of volume changes a by 0.29% and c by 0.43%.", "The integral of the spin density's size, which is 0.36 μB per atom, changes by −0.06% when squeezed and by +0.05% when stretched, so d ln m/d ln V is 0.03. The net moment changes by 0.000 and −0.002 μB per formula unit.", "The remaining notes are on the crystal's structure and ground state.", "The crystal's relaxation moved far from the starting structure.", "The magnetic order is undecided, since the orders that were compared may have ended in different structures or states."]}, "run_times": {"this_property": ["r²SCAN relaxation in a fixed cell, 5 runs (14 atoms, 7×7×7 k-mesh, spin-polarised): from 43 s (3 steps) to 72 s (6 steps) on 16 vCPUs (AMD EPYC), summing to 5.0 min."]}}